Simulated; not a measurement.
{"formula": "Cu2ZnSnSe2S2", "space_group": "Fmm2", "property": "Bader charges", "method": {"name": "r²SCAN, with Bader's analysis of the density", "program": "our DFT code", "known_error": "In our tests on over 100 crystals, our DFT code's and VASP's mean charges of an element differed by 0.01 e in the median, and by about 0.3 e at most, in perchlorates, where our DFT code's match a calculation with all the electrons."}, "notes": ["A Bader charge is not an oxidation state: in a salt it's usually smaller, and in an alloy it also counts how the atoms share the space.", "Our own script averages the atoms' charges, and gives any maximum of the density on a bond between two like atoms of a non-metal or metalloid to those atoms.", "The values leave out spin–orbit coupling.", "The remaining notes are on the crystal's structure and ground state.", "The ground state's two gaps alone don't show whether spin–orbit coupling has inverted the bands.", "r²SCAN puts Cu's and Ag's filled d levels too high, so such a compound's gap is typically 0.6 to 1.1 eV too narrow, and can close."], "values": {"mean_charges_e": {"Cu": 0.48, "Zn": 0.88, "Sn": 1.37, "Se": -0.72, "S": -0.88}, "mean_basin_volumes_Å3": {"Cu": 14.6, "Zn": 14.0, "Sn": 20.2, "Se": 28.7, "S": 25.2}}, "structure": {"cell": {"a": 7.794, "b": 7.877, "c": 11.151}, "sites": [["Cu", "8b", 0.25, 0.25, 0], ["Zn", "4a", 0, 0, 0.2283], ["Sn", "4a", 0, 0, 0.7349], ["Se", "8c", 0, 0.2388, 0.3705], ["S", "8d", 0.2447, 0, 0.1036]], "relaxed_in": "r²SCAN", "starting_structure": "a calculated one from the Materials Project"}, "ground_state": {"method": "r²SCAN", "program": "our DFT code", "energy_above_hull_meV_per_atom": 21, "magnetic_order": "none"}, "run_times": {"this_property": ["Our DFT code, r²SCAN single point with Bader charges (8 atoms, 245 k-points): 24 s on 4 vCPUs (AMD EPYC)."]}}